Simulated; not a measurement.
{"material": "amorphous Zr₅₆Ni₃₆Mo₈", "family": "amorphous metals", "design": {"base": "Zr", "second": "Mo", "second_percent": 8, "third": "Ni", "third_percent": 36, "fourth": null, "fourth_percent": 0}, "nominal_atomic_percent": {"Mo": 8.0, "Ni": 36.0, "Zr": 56.0}, "method": "One cell of this glass, which learned potentials quenched from the melt and DFT then relaxed. One cell's values scatter about the glass's. So fast a quench leaves more disorder than a real glass has, and the composition may really crystallise or unmix. VASP then calculated the cells in r²SCAN at one k-point, without spin. A cell counts as relaxed if no force is over 0.15 eV/Å. For the moduli, our DFT code relaxed the atoms of this cell further, to a tolerance of 0.01 eV/Å, in r²SCAN at one k-point, at VASP's volume and with spin treated as in VASP. No atom moved by more than 0.14 Å. Our DFT code then relaxed the atoms again under each of six strains, at ±1%. A cell gives no moduli if an atom then moves by over 0.15 Å. One k-point is coarse for a metal, so a finer mesh could move the moduli either way. The moduli are Voigt's averages, an upper bound. Neighbours are counted within the mean of their solid-angle shells, and their means are over the atoms. The mean bond length averages each kind of bond's median. The formation energy is from the elements' crystals and molecules, whose runs had their own cutoff and k-meshes, with no correction.", "check_against_measurements": {"summary": "Against measurements on amorphous metals, this method's mean error, and its root-mean-square error in a change, were: density 3% high and 9% (31 cases); Young's modulus 9% low and 17% (58 cases, and 2 with no value). Over amorphous materials of all sorts, they were 1% high and 2% for 50 bond lengths, and 1% high and 13% for 53 coordination numbers. No formation energy or thermal conductivity was compared. Magnetisations were compared almost only for alloys rich in Fe, Co and Ni. The spins start parallel, so a dilute alloy can keep a moment here and really be no ferromagnet, as Co₄₅Y₅₅ did, with 0.12 T. Moduli for which DFT relaxed the atoms under strain, as here, weren't compared with measurements. In those that were, a learned potential proposed how the atoms shift, which relaxes them less fully, and so gives stiffer values. So this record's method is probably further below measured moduli, on average, than that comparison shows.", "properties": {"density": {"bar": "missed, with an error in a change of 9%, against a bar of 5.5% and 80% for predicting no change", "least_change_taken_as_resolved": "10%"}, "Young's modulus": {"bar": "unchecked", "least_change_taken_as_resolved": "22%"}}}, "atoms_in_the_cell": {"Mo": 8, "Ni": 36, "Zr": 56}, "density_g_per_cm3": 7.452, "youngs_modulus_gpa": 61.94, "mean_coordination": 12.28, "mean_bond_length_angstrom": 2.966, "formation_energy_ev_per_atom": -0.192, "bulk_modulus_gpa": 127.227, "shear_modulus_gpa": 21.827, "failures": [], "structure_from_the_learned_potential": {"cubic_cell_side_angstrom": 12.126, "positions_angstrom": {"Mo": [[10.851, 6.454, 2.522], [6.534, 4.577, 9.107], [10.207, 8.113, 0.765], [9.476, 4.376, 9.238], [2.689, 11.263, 1.656], [0.892, 6.157, 9.229], [5.303, 3.153, 7.472], [7.763, 2.239, 9.199]], "Ni": [[9.257, 11.227, 5.535], [8.537, 7.921, 3.007], [0.501, 2.256, 11.87], [11.433, 10.495, 9.336], [4.728, 4.061, 1.283], [10.621, 11.765, 11.879], [7.802, 8.553, 9.015], [4.171, 10.623, 7.874], [2.133, 6.611, 7.032], [2.978, 6.046, 4.618], [0.931, 1.67, 7.586], [2.294, 10.72, 6.417], [0.142, 4.004, 1.307], [11.268, 11.512, 3.904], [6.87, 10.378, 0.513], [8.249, 8.413, 5.685], [5.715, 7.095, 9.035], [3.109, 2.367, 8.511], [10.142, 3.327, 4.839], [2.333, 6.791, 11.221], [8.74, 6.073, 1.13], [2.544, 4.518, 2.517], [4.751, 10.856, 5.429], [2.379, 8.63, 3.012], [6.591, 4.982, 5.387], [7.39, 11.155, 9.009], [0.77, 9.558, 4.796], [3.466, 10.683, 10.395], [9.559, 12.112, 9.626], [7.825, 3.499, 3.946], [9.093, 1.268, 1.303], [6.998, 11.963, 2.215], [6.285, 2.232, 5.195], [11.947, 0.752, 9.781], [10.421, 7.521, 6.504], [2.311, 2.314, 4.257]], "Zr": [[7.975, 6.457, 7.414], [9.381, 9.952, 7.688], [10.254, 1.573, 7.807], [11.803, 11.338, 6.47], [3.384, 4.877, 9.16], [4.77, 12.025, 0.282], [3.593, 1.086, 6.372], [0.222, 9.76, 1.982], [4.732, 6.037, 6.784], [2.591, 1.546, 10.737], [8.908, 1.111, 4.084], [5.148, 2.948, 10.951], [1.116, 6.758, 1.531], [1.825, 11.51, 8.686], [6.14, 7.422, 4.429], [3.288, 8.26, 8.995], [4.471, 3.831, 4.227], [5.026, 0.613, 3.729], [5.121, 0.453, 9.198], [10.214, 2.167, 11.147], [6.782, 5.236, 2.396], [4.039, 6.632, 2.27], [9.21, 5.873, 4.538], [11.708, 1.05, 2.012], [8.206, 3.45, 6.654], [0.375, 3.458, 9.365], [10.475, 7.168, 9.142], [3.259, 8.589, 5.519], [7.017, 0.375, 6.79], [10.389, 9.053, 4.373], [9.314, 10.753, 1.809], [2.311, 4.405, 11.965], [1.956, 11.717, 4.059], [7.612, 0.453, 11.391], [0.325, 4.288, 3.757], [6.106, 9.254, 7.151], [6.615, 2.274, 1.887], [6.81, 8.075, 1.215], [9.226, 9.743, 10.927], [8.052, 6.683, 10.724], [2.722, 2.015, 1.772], [11.023, 5.426, 11.656], [2.14, 4.045, 6.451], [5.04, 6.153, 11.436], [0.313, 8.609, 10.921], [7.861, 3.923, 11.701], [4.709, 9.882, 2.761], [0.469, 8.632, 7.514], [0.578, 7.006, 4.788], [12.098, 1.823, 5.254], [11.219, 4.907, 6.887], [3.217, 8.935, 0.188], [7.281, 10.31, 4.225], [1.069, 11.495, 11.686], [5.877, 9.531, 10.423], [9.731, 3.66, 2.122]]}}, "structure_relaxed_by_dft": {"cubic_cell_side_angstrom": 12.12, "positions_angstrom": {"Mo": [[10.897, 6.538, 2.537], [6.569, 4.582, 9.052], [10.375, 8.151, 0.706], [9.625, 4.461, 9.181], [2.671, 11.236, 1.25], [0.716, 6.006, 9.1], [5.279, 3.076, 7.52], [7.704, 2.233, 9.118]], "Ni": [[9.234, 11.257, 5.533], [8.574, 8.03, 2.956], [0.42, 2.095, 11.876], [11.454, 10.321, 9.175], [4.732, 4.03, 1.251], [10.283, 0.01, 11.925], [7.811, 8.594, 9.143], [4.119, 10.504, 7.973], [2.164, 6.59, 7.009], [3.063, 6.064, 4.641], [1.014, 1.448, 7.614], [2.275, 10.895, 6.427], [0.13, 3.969, 1.223], [11.331, 11.499, 3.924], [7.136, 10.381, 0.469], [8.217, 8.426, 5.582], [5.783, 7.104, 9.095], [3.074, 2.296, 8.69], [10.186, 3.389, 4.703], [2.361, 6.641, 11.127], [8.754, 6.203, 1.156], [2.553, 4.47, 2.424], [4.797, 10.913, 5.486], [2.467, 8.553, 3.082], [6.558, 5.046, 5.406], [7.379, 11.172, 9.002], [0.839, 9.59, 4.889], [3.335, 10.65, 10.664], [9.537, 12.08, 9.549], [7.796, 3.551, 3.99], [9.014, 1.369, 1.358], [7.013, 11.967, 2.226], [6.244, 2.307, 5.225], [11.867, 0.659, 9.744], [10.401, 7.524, 6.426], [2.283, 2.273, 4.185]], "Zr": [[8.017, 6.568, 7.422], [9.304, 9.91, 7.654], [10.236, 1.631, 7.802], [11.749, 11.306, 6.563], [3.387, 4.787, 9.128], [4.994, 12.041, 0.338], [3.532, 1.136, 6.438], [0.347, 9.595, 2.161], [4.737, 6.096, 6.828], [2.509, 1.299, 10.887], [8.954, 1.169, 4.081], [5.111, 2.887, 10.912], [1.121, 6.649, 1.436], [1.8, 11.329, 8.842], [6.059, 7.452, 4.414], [3.36, 8.184, 9.016], [4.419, 3.841, 4.256], [4.968, 0.643, 3.783], [5.041, 0.386, 9.195], [10.188, 2.346, 11.052], [6.772, 5.261, 2.374], [4.027, 6.566, 2.28], [9.124, 5.966, 4.491], [11.698, 1.18, 2.13], [8.217, 3.518, 6.624], [0.399, 3.339, 9.275], [10.465, 7.245, 9.125], [3.314, 8.704, 5.59], [6.998, 0.421, 6.786], [10.429, 9.066, 4.421], [9.423, 10.799, 1.897], [2.294, 4.266, 11.865], [1.924, 11.744, 3.974], [7.63, 0.548, 11.333], [0.374, 4.209, 3.691], [6.16, 9.287, 7.16], [6.624, 2.316, 1.951], [6.729, 8.098, 1.267], [9.364, 9.818, 10.951], [8.096, 6.739, 10.786], [2.809, 1.933, 1.747], [10.997, 5.436, 11.587], [2.073, 4.079, 6.491], [5.07, 6.02, 11.419], [0.491, 8.438, 10.824], [7.789, 3.98, 11.697], [4.578, 9.959, 2.73], [0.533, 8.51, 7.433], [0.686, 7.007, 4.687], [0.017, 1.849, 5.36], [11.192, 4.981, 6.803], [3.268, 8.766, 0.203], [7.248, 10.319, 4.156], [0.442, 11.297, 11.754], [5.849, 9.582, 10.439], [9.662, 3.739, 2.072]]}}, "run_times": ["tight r²SCAN relaxation in our DFT code, 6 runs (100 atoms): 35 to 141 s each on 16 vCPUs (AMD EPYC, Intel Xeon).", "r²SCAN relaxations in our DFT code at a strain of each sign, 32 runs (100 atoms): 89 to 298 s each on 16 vCPUs (AMD EPYC, Intel Xeon)."]}